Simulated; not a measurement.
{"formula": "Ca3In2As4", "space_group": "Pnnm", "property": "vacancy", "of": {"defect": "Ca vacancy", "site": ["Ca", "4g", 0.2779, 0.1954, 0], "charge": 0}, "method": {"name": "r²SCAN+rVV10 supercell, relaxed in a fixed cell", "program": "dft", "known_error": "In 25 pure metals the vacancy's energy was 0.3 eV from the measured one on average and up to 1.1 eV off, and five vacancies other than O's in compounds with a gap were 0.2 to 1.1 eV too low; no alloy or metallic compound was checked, and of magnetic compounds only two oxides, whose O vacancies were 0.3 and 0.9 eV too high."}, "notes": ["It is in a supercell of 72 atoms that repeats every 10.9 Å.", "In the compound the chemical potential of Ca is at most its element's, and wherever it is lower, the vacancy costs less by as much.", "This functional tends to spread holes that may really be localised, with a distortion and a deep level, and no starting structure was made to localise a single one.", "Only the neutral defect was calculated, though in a crystal with a gap a charged one may cost less.", "An element's sites are numbered in the order in which the structure lists them."], "caution": "Some of these results are doubtful; see the notes after them.", "values": {"formation_energy_with_its_atom_put_in_its_element_eV": 4.06, "the_same_with_no_atom_moved_eV": 4.38, "element_as": "fcc Ca (space group Fm-3m)", "change_of_net_moment_muB": 0.0}, "structure": {"cell": {"a": 6.606, "b": 16.095, "c": 4.314}, "sites": [["Ca", "2a", 0, 0, 0], ["Ca", "4g", 0.2779, 0.1954, 0], ["In", "4g", 0.14, 0.4117, 0], ["As", "4g", 0.2289, 0.827, 0], ["As", "4g", 0.2576, 0.5708, 0]], "relaxed_in": "r²SCAN+rVV10", "starting_structure": "a calculated one from the Materials Project"}, "ground_state": {"method": "r²SCAN+rVV10", "program": "dft", "energy_above_hull_meV_per_atom": 0, "magnetic_order": "none"}, "notes_on_the_results": {"notes": ["Of the sites that DFT relaxed, the cheapest is Ca2.", "Relaxing moves the nearest atoms: 6 As by between 0.02 Å inwards and 0.24 Å outwards.", "The crystal's gap in r²SCAN+rVV10 is 0.66 eV, and the vacancy leaves 2.0 holes in the valence band or near it. Electrons or holes crowd the band of so small a cell, and an estimate of that, 0.46 eV, has been taken off the energy. Even so, the vacancy's energy can lie 0.5 eV from a lone one's.", "A learned potential (PET-OMat) gave DFT its first guesses, and found no other low minimum by pushing the atoms around this vacancy. Eight further starting structures for DFT had a new bond between two of the vacancy's anions. Those gave no clearly lower form. Also relaxed: Ca1, 0.02 eV higher (its largest move is Ca's 0.31 Å).", "The remaining notes are on the crystal's structure and ground state.", "Learned potentials relaxed some other structures of this formula and put them higher, and DFT didn't calculate them, so one may still be lower.", "At its size, the gap in r²SCAN+rVV10 is typically 20 to 40% too narrow, by our tests, and can be under half the real one."]}, "run_times": {"this_property": ["The learned potential PET-OMat, relaxations of a supercell with a vacancy (71 atoms, 2 defect positions): 49 s on 16 vCPUs (AMD EPYC).", "r²SCAN+rVV10 relaxation in a fixed cell, 12 runs (8 k-points): from 26 s (71 atoms, 5 steps) to 5.5 min (71 atoms, 9 steps) on 16 vCPUs, summing to 26 min.", "r²SCAN+rVV10 single point, 27 runs: from 13 s (71 atoms, 8 k-points) to 2.7 min (71 atoms, 8 k-points, spin-polarised) on 16 vCPUs, summing to 33 min.", "r²SCAN+rVV10 single point (18 atoms, 32 k-points): 19 s on 4 vCPUs (Intel Xeon).", "Together these used 16 vCPU-hours.", "Its runs, timed or not, include those on the perfect crystal, but not any shared ones behind its element's energy."]}}